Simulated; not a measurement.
{"formula": "YMnCo", "space_group": "Imma", "property": "magnetic ground state among collinear orders", "method": {"name": "r²SCAN", "program": "dft", "known_error": "On metals of V to Ni other than oxides and halides in our tests, it told rightly whether a magnet has a net moment or is an antiferromagnet in 82 of 96, made strong magnets' net moments 14% too large on average, and gave moments to 13 of 22 that have no magnetic order. Its competing phases and elements may have used any of our builds. Put on one zero, their energies agreed within 0.13 meV per atom in nine of ten, but about one magnetic run in fifty ended in another state."}, "notes": ["The moments are spins alone, and a site's is that within a sphere whose radius is about 0.4 of its atom's shortest bond.", "Moments that are too large can reverse the polarisation's sign, as they do in iron.", "r²SCAN puts the magnetic metals Cr, Fe and Co too low in energy beside many of their compounds, so one that has been made can seem unstable, most of all where that element is among its competing phases.", "In our tests r²SCAN made most magnetic metals' net moments too large, a few by over half. A weak moment can be several times too large, and even a large one may not be real.", "r²SCAN's large moments on Mn made several metals' volumes over 5% too large in our tests."], "caution": "Some of these results are doubtful; see the notes after them.", "values": {"magnetic_order": "ferromagnetic", "kind_of_order_is_decided_in_this_method": true, "net_moment_μB_per_formula_unit": 3.92, "magnetisation_T": 0.89, "site_moments_μB": {"Y": -0.4, "Mn": 3.35, "Co": 1.58}, "spin_polarisation_at_fermi_level_percent": -61, "list_of_orders": [{"order": "parallel spins", "energy_meV_per_magnetic_atom": 0}, {"order": "spins opposed in none of the Co–Co pairs at 2.59 Å, half of the Co–Mn pairs at 2.60 Å and all of the Mn–Mn pairs at 4.41 Å (1.2 μB on Co)", "energy_meV_per_magnetic_atom": 91}, {"order": "spins opposed in half of the Co–Co pairs at 2.59 Å, 1/4 of the Co–Mn pairs at 2.60 Å and half of the Mn–Mn pairs at 4.41 Å", "energy_meV_per_magnetic_atom": 108}, {"order": "spins opposed in all of the Co–Co pairs at 2.59 Å, half of the Co–Mn pairs at 2.60 Å and all of the Mn–Mn pairs at 4.41 Å (1.2 μB on Co)", "energy_meV_per_magnetic_atom": 159}]}, "structure": {"cell": {"a": 5.198, "b": 5.528, "c": 7.121}, "sites": [["Y", "4e", 0, 0.25, 0.6157], ["Mn", "4a", 0, 0, 0], ["Co", "4c", 0.25, 0.25, 0.25]], "relaxed_in": "r²SCAN", "starting_structure": "a calculated one from the Materials Project"}, "ground_state": {"method": "r²SCAN", "program": "dft", "energy_above_hull_meV_per_atom": 76}, "notes_on_the_results": {"notes": ["By their coarse meshes of k-points, the list's energies can be several meV off.", "The polarisation is averaged over about 0.1 eV, and is negative since it favours the minority spin.", "The opposed moments on Y are too small to count in the order's name, and over 0.5 μB they would make it ferrimagnetic.", "This is the lowest state found from 13 collinear starts. The list's distances and energies, per Mn or Co atom, are from rougher runs with fewer k-points, on the structure relaxed from parallel spins. With the two compared states relaxed and with the full k-points, the best other state lies 57 meV per Mn or Co atom higher. The list leaves out further states, from +118 up.", "The best other state, which lay at +91 meV per Mn or Co atom in the rougher runs, has relaxed into a structure that differs from the ground state's by a strain of up to 7.3% and shifts of up to 0.07 Å. A start with parallel spins that is relaxed from there reaches no clearly lower form."]}}